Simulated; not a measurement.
{"formula": "ZnInGaO4", "crystal": "ordered InGaZnO4", "space_group": "R3m", "property": "how much a point defect lowers the lattice thermal conductivity", "of": {"defect": "Sr on Ga's site", "site": "3a (0, 0, 0.4313)", "charge": -1, "unpaired_electrons": 0, "guest's_distance_from_that_site_in_r²SCAN_Å": 0.07, "masses_amu": {"Sr": 87.6, "Ga": 69.7}, "1e20_per_cm3_as_percent_of_the_atoms": 0.12}, "series": ["Defects on Ga's site in ordered InGaZnO4, at a charge of −1, as scatterers of heat", "Sr on Ga's site in ordered InGaZnO4, at each charge, as a scatterer of heat", "Sr on Ga's site in different crystals, at a charge of −1, as a scatterer of heat"], "method": {"programs": "VASP 6.6.1 for the forces, phono3py 4.13 for three-phonon scattering and the Boltzmann equation, FourPhonon 1.3 for four-phonon scattering, and our own scripts for the sum over the three lowest branches, isotope scattering (by Tamura's formula), relaxations, force constants and T-matrix", "steps": ["The defect's spin and starting structure were taken from a separate search of ours in VASP, among several structures. By that search's energies in r²SCAN, set against HSE06's band edges, this is its stable charge for Fermi levels from 1.03 to 3.03 eV above the valence-band top, in a gap of 3.03 eV.", "It was relaxed in r²SCAN in supercells of 63 and 175 sites, and from r²SCAN's structure in HSE06 and in PBEsol in 63, each at that method's own lattice constants, in a uniform background charge. Its distances and stretching constants are given for the large supercell in r²SCAN, and for the small one in the other two.", "In each of those, force constants were calculated for the guest and its first neighbours, and for any far-moved or spin-bearing atoms and their neighbours, by moves of ±0.02 Å, with symmetry used for equivalent atoms. HSE06 and PBEsol take the change from the small supercell to the large one from r²SCAN. Further out, to about 9 Å, the change in the force constants comes from the defect's strain and the pure crystal's third-order constants.", "Each phonon's rate of scattering is the T-matrix's, which holds to all orders for one defect in an endless crystal (after Mingo and others, 2010). It's averaged over the defect's orientations, multiplied by the concentration, and added to the phonon's other rates. A rate that is given for a frequency is a weighted mean over the phonons within about 12% of it, each scaled to it as the fourth power (or within about 20% and as the square, for the pure crystal's). So near a sharp resonance it can be far from the rate at that very frequency. Mass and bonds interfere, so their separate parts don't add up to the whole. A resonance here is a frequency at which one scattering channel's phase shift rises through an odd multiple of π/2, where that channel scatters as strongly as it can. It may be sharp or very broad, and is counted only if the shift goes on by at least 0.1π before it falls back. The shifts are found with the crystal's spectrum smoothed over about 0.2% of its highest frequency, so a resonance that needs a sharper feature of that spectrum, such as a flat band's edge, isn't counted. In 200 tests on coarser grids of frequencies and wavevectors, 96% gave the same result within 3%. In the others the lowest resonance moved by up to 60%, or was found on only one grid.", "The pure crystal was relaxed in each method, at 0 K and with no thermal expansion. HSE06's was relaxed in r²SCAN with the hybrid's change in the forces and stress added, as found in a supercell of 63 atoms.", "Its harmonic force constants come from moving each atom by ±0.02 Å, in r²SCAN in a supercell of 224 atoms. HSE06's and PBEsol's are those, plus the method's own difference from r²SCAN in 63 atoms. Each supercell has one k-point, away from Γ, and a cutoff of 420 eV. The dipoles' long-range part has VASP's Born charges in PBEsol, and the electronic permittivity in r²SCAN from our DFT code. It's multiplied by 1.07 in HSE06 and 0.89 in PBEsol, as fitted to their distant force constants.", "Its third- and fourth-order constants were fitted to the forces in small, randomly shaken supercells, in r²SCAN and in PBEsol. HSE06 has no fit of its own. It takes r²SCAN's, with the third order multiplied by 0.97, the ratio of the two methods' cubic forces in one shaken supercell.", "The conductivity is the lattice's alone, with three-phonon, four-phonon and natural isotope scattering, and is a mean over directions unless one is named. Relaxation times were summed over a mesh of 4,761 wavevectors, except in the three lowest branches, which our own script summed over 6,000 distinct ones that crowd towards Γ. There the three- and four-phonon rates are interpolated, with the three-phonon ones near Γ calculated on meshes two and four times as fine. For longer waves than were calculated, both are taken to fall as the square of the frequency. What the full solution of the Boltzmann equation adds to the relaxation times' result was taken from a mesh of 729 wavevectors, and the tunnelling between branches was added."], "known_error": "This method missed our pass mark against measurements at 300 K. For 11 impurities that give few free carriers, r²SCAN's added thermal resistivity is typically off by a factor of 1.6, either way, where the mark was 1.5. The worst three are off by 2.5 to 3, and the conductivity itself typically by 22%. Of 21 pairs of their samples that differ clearly, 15 are in the right order. A twelfth impurity gave no result. No oxide is in that check. It's much worse for dopants that give free carriers. For five in Si, 3C-SiC and GaN, the measured added resistivity is typically four times r²SCAN's, and can be far more, probably because the carriers' own scattering is left out. So these values aren't those of a crystal with that many free carriers. The change in the force constants is cut off beyond the nearest atoms, in every method alike. Against r²SCAN's own forces for a frozen sound wave, on ten dopants, that put the bonds' part of the scattering off by about 10% in the middle of the acoustic band, and by a typical factor of 1.5 (2.7 at worst) at the lowest frequencies tested, either way. Against published calculations of 12 defects, r²SCAN's added resistivity is within 40% for nine. For three shallow dopants it's about two to four times smaller than theirs, which we haven't explained."}, "results": {"r²SCAN": {"mean_conductivity_at_300_K_without_free_carriers_W_per_m_K": {"pure": 24.6, "1e17 per cm³": 24.6, "1e18 per cm³": 24.5, "1e19 per cm³": 23.4, "1e20 per cm³": 18.9, "1e21 per cm³": 11.1}, "defects_per_cm3_that_lower_it_by": {"a tenth": 2.4e+19, "half": 7e+20}, "with_1e20_defects_per_cm3": {"fall_at_300_K_percent": 23, "added_thermal_resistivity_at_300_K_m_K_per_kW": 12, "conductivity_at_300_K_with_part_of_the_scattering_W_per_m_K": {"the change of mass alone": 24.5, "the change of the bonds alone": 19.2}, "other_conductivities_W_per_m_K": {"across c, at 300 K": {"pure": 27.8, "with_defects": 20.8}, "along c, at 300 K": {"pure": 18.2, "with_defects": 15.1}, "at 200 K": {"pure": 43.5, "with_defects": 30.0}, "at 400 K": {"pure": 17.2, "with_defects": 14.0}, "at 600 K": {"pure": 10.6, "with_defects": 9.16}, "with boundaries that limit free paths to 20 nm, at 300 K": {"pure": 5.76, "with_defects": 4.7}, "with boundaries that limit free paths to 100 nm, at 300 K": {"pure": 10.4, "with_defects": 7.59}, "with boundaries that limit free paths to 1000 nm, at 300 K": {"pure": 17.0, "with_defects": 12.0}}, "below_which_half_of_the_heat_is_carried_by_relaxation_times_at_300_K": {"frequency_THz": {"pure": 1.7}, "free_path_nm": {"pure": 180}}, "mean_scattering_rates_of_phonons_at_300_K_per_ns": {"0.5 THz": {"by_the_defects": 0.028, "by_their_mass_alone": 0.00039, "by_their_bonds_alone": 0.027, "in_the_pure_crystal": 1.8}, "1 THz": {"by_the_defects": 0.58, "by_their_mass_alone": 0.0065, "by_their_bonds_alone": 0.52, "in_the_pure_crystal": 8.0}, "1.5 THz": {"by_the_defects": 5.5, "by_their_mass_alone": 0.039, "by_their_bonds_alone": 4.3, "in_the_pure_crystal": 21}, "2 THz": {"by_the_defects": 140, "by_their_mass_alone": 0.11, "by_their_bonds_alone": 110, "in_the_pure_crystal": 37}, "3 THz": {"by_the_defects": 71, "by_their_mass_alone": 0.21, "by_their_bonds_alone": 73, "in_the_pure_crystal": 130}, "4 THz": {"by_the_defects": 73, "by_their_mass_alone": 2.0, "by_their_bonds_alone": 77, "in_the_pure_crystal": 170}}}, "lowest_resonance": {"frequency_THz": 2.0}, "the_guest's_neighbours": [{"to": "3 O", "distance_Å": 2.28, "stretching_constant_eV_per_Å2": 7.8}, {"to": "1 O", "distance_Å": 2.3, "stretching_constant_eV_per_Å2": 6.5}, {"to": "1 O", "distance_Å": 2.38, "stretching_constant_eV_per_Å2": 4.5}], "Ga's_neighbours_in_the_pure_crystal": [{"to": "3 O", "distance_Å": 1.92, "stretching_constant_eV_per_Å2": 7.7}, {"to": "1 O", "distance_Å": 1.95, "stretching_constant_eV_per_Å2": 5.6}, {"to": "1 O", "distance_Å": 1.97, "stretching_constant_eV_per_Å2": 5.3}], "principal_stiffnesses_against_moving_that_atom_alone_eV_per_Å2": {"Sr": [14.9, 15.2, 15.2], "Ga in the pure crystal": [17.6, 20.7, 20.7]}}, "HSE06": {"mean_conductivity_at_300_K_without_free_carriers_W_per_m_K": {"pure": 25.5, "1e17 per cm³": 25.5, "1e18 per cm³": 25.3, "1e19 per cm³": 24.3, "1e20 per cm³": 19.9, "1e21 per cm³": 12.1}, "defects_per_cm3_that_lower_it_by": {"a tenth": 2.8e+19, "half": 8.4e+20}, "with_1e20_defects_per_cm3": {"fall_at_300_K_percent": 22, "added_thermal_resistivity_at_300_K_m_K_per_kW": 11, "conductivity_at_300_K_with_part_of_the_scattering_W_per_m_K": {"the change of mass alone": 25.3, "the change of the bonds alone": 20.3}, "other_conductivities_W_per_m_K": {"across c, at 300 K": {"pure": 28.7, "with_defects": 21.8}, "along c, at 300 K": {"pure": 19.1, "with_defects": 16.1}, "at 200 K": {"pure": 44.8, "with_defects": 31.7}, "at 400 K": {"pure": 17.8, "with_defects": 14.6}, "at 600 K": {"pure": 11.0, "with_defects": 9.61}, "with boundaries that limit free paths to 20 nm, at 300 K": {"pure": 5.88, "with_defects": 4.83}, "with boundaries that limit free paths to 100 nm, at 300 K": {"pure": 10.7, "with_defects": 7.9}, "with boundaries that limit free paths to 1000 nm, at 300 K": {"pure": 17.4, "with_defects": 12.6}}, "below_which_half_of_the_heat_is_carried_by_relaxation_times_at_300_K": {"frequency_THz": {"pure": 1.7}, "free_path_nm": {"pure": 180}}, "mean_scattering_rates_of_phonons_at_300_K_per_ns": {"0.5 THz": {"by_the_defects": 0.022, "by_their_mass_alone": 0.00037, "by_their_bonds_alone": 0.021, "in_the_pure_crystal": 1.7}, "1 THz": {"by_the_defects": 0.41, "by_their_mass_alone": 0.006, "by_their_bonds_alone": 0.37, "in_the_pure_crystal": 8.2}, "1.5 THz": {"by_the_defects": 3.3, "by_their_mass_alone": 0.036, "by_their_bonds_alone": 2.6, "in_the_pure_crystal": 20}, "2 THz": {"by_the_defects": 64, "by_their_mass_alone": 0.098, "by_their_bonds_alone": 48, "in_the_pure_crystal": 35}, "3 THz": {"by_the_defects": 73, "by_their_mass_alone": 0.17, "by_their_bonds_alone": 73, "in_the_pure_crystal": 120}, "4 THz": {"by_the_defects": 73, "by_their_mass_alone": 2.0, "by_their_bonds_alone": 76, "in_the_pure_crystal": 170}}}, "lowest_resonance": {"frequency_THz": 2.1}, "the_guest's_neighbours": [{"to": "3 O"}, {"to": "1 O", "distance_Å": 2.29, "stretching_constant_eV_per_Å2": 6.5}, {"to": "1 O", "distance_Å": 2.35, "stretching_constant_eV_per_Å2": 5.0}], "Ga's_neighbours_in_the_pure_crystal": [{"to": "3 O", "distance_Å": 1.91, "stretching_constant_eV_per_Å2": 7.0}, {"to": "2 O", "distance_Å": 1.96, "stretching_constant_eV_per_Å2": 4.8}], "principal_stiffnesses_against_moving_that_atom_alone_eV_per_Å2": {"Sr": [15.1, 15.2, 15.3], "Ga in the pure crystal": [17.0, 20.2, 20.2]}}, "PBEsol": {"mean_conductivity_at_300_K_without_free_carriers_W_per_m_K": {"pure": 23.3, "1e17 per cm³": 23.3, "1e18 per cm³": 23.2, "1e19 per cm³": 22.2, "1e20 per cm³": 18.0, "1e21 per cm³": 10.7}, "defects_per_cm3_that_lower_it_by": {"a tenth": 2.6e+19, "half": 7.4e+20}, "with_1e20_defects_per_cm3": {"fall_at_300_K_percent": 23, "added_thermal_resistivity_at_300_K_m_K_per_kW": 13, "conductivity_at_300_K_with_part_of_the_scattering_W_per_m_K": {"the change of mass alone": 23.2, "the change of the bonds alone": 18.3}, "other_conductivities_W_per_m_K": {"across c, at 300 K": {"pure": 26.2, "with_defects": 19.8}, "along c, at 300 K": {"pure": 17.5, "with_defects": 14.5}, "at 200 K": {"pure": 41.0, "with_defects": 28.6}, "at 400 K": {"pure": 16.3, "with_defects": 13.3}, "at 600 K": {"pure": 10.2, "with_defects": 8.83}, "with boundaries that limit free paths to 20 nm, at 300 K": {"pure": 5.48, "with_defects": 4.49}, "with boundaries that limit free paths to 100 nm, at 300 K": {"pure": 9.81, "with_defects": 7.25}, "with boundaries that limit free paths to 1000 nm, at 300 K": {"pure": 16.0, "with_defects": 11.5}}, "below_which_half_of_the_heat_is_carried_by_relaxation_times_at_300_K": {"frequency_THz": {"pure": 1.6}, "free_path_nm": {"pure": 190}}, "mean_scattering_rates_of_phonons_at_300_K_per_ns": {"0.5 THz": {"by_the_defects": 0.031, "by_their_mass_alone": 0.00043, "by_their_bonds_alone": 0.03, "in_the_pure_crystal": 1.9}, "1 THz": {"by_the_defects": 0.65, "by_their_mass_alone": 0.0071, "by_their_bonds_alone": 0.58, "in_the_pure_crystal": 8.4}, "1.5 THz": {"by_the_defects": 6.2, "by_their_mass_alone": 0.042, "by_their_bonds_alone": 4.9, "in_the_pure_crystal": 22}, "2 THz": {"by_the_defects": 160, "by_their_mass_alone": 0.11, "by_their_bonds_alone": 130, "in_the_pure_crystal": 40}, "3 THz": {"by_the_defects": 67, "by_their_mass_alone": 0.29, "by_their_bonds_alone": 69, "in_the_pure_crystal": 120}, "4 THz": {"by_the_defects": 71, "by_their_mass_alone": 3.1, "by_their_bonds_alone": 74, "in_the_pure_crystal": 190}}}, "lowest_resonance": {"frequency_THz": 2.0}, "the_guest's_neighbours": [{"to": "3 O"}, {"to": "1 O", "distance_Å": 2.29, "stretching_constant_eV_per_Å2": 6.2}, {"to": "1 O", "distance_Å": 2.36, "stretching_constant_eV_per_Å2": 4.6}], "Ga's_neighbours_in_the_pure_crystal": [{"to": "3 O", "distance_Å": 1.91, "stretching_constant_eV_per_Å2": 6.9}, {"to": "1 O", "distance_Å": 1.96, "stretching_constant_eV_per_Å2": 5.1}, {"to": "1 O", "distance_Å": 1.97, "stretching_constant_eV_per_Å2": 4.8}], "principal_stiffnesses_against_moving_that_atom_alone_eV_per_Å2": {"Sr": [14.0, 14.7, 14.8], "Ga in the pure crystal": [16.3, 19.0, 19.0]}}}, "structure": {"host": {"cell_in_Å": {"r²SCAN": {"a": 3.317, "c": 25.809}, "HSE06": {"a": 3.313, "c": 25.837}, "PBEsol": {"a": 3.317, "c": 25.791}}, "sites_in_r²SCAN": [["Zn", "3a", 0.0, 0.0, -0.0004], ["In", "3a", 0.0, 0.0, 0.2153], ["Ga", "3a", 0.0, 0.0, 0.4313], ["O", "3a", 0.0, 0.0, 0.0973], ["O", "3a", 0.0, 0.0, 0.3548], ["O", "3a", 0.0, 0.0, 0.507], ["O", "3a", 0.0, 0.0, 0.9232]], "starting_structure": "a calculated one from the Materials Project"}, "the_guest's_place_in_r²SCAN_as_fractions_of_the_cell": [0.0, 0.0, 0.429], "nearby_atoms_in_r²SCAN_in_Å_from_the_guest_with_x_along_a_and_y_in_the_plane_of_a_and_b": [["Sr", 0.0, 0.0, 0.0], ["O", -1.97, 1.14, -0.05], ["O", 0.0, -2.28, -0.05], ["O", 1.97, 1.14, -0.05], ["O", 0.0, 0.0, 2.3], ["O", 0.0, 0.0, -2.38], ["Zn", -1.72, 0.99, -2.47], ["Zn", 0.0, -1.99, -2.47], ["Zn", 1.72, 0.99, -2.47], ["Ga", 1.7, -2.96, 0.06], ["Ga", 1.71, 2.95, 0.06], ["Ga", -1.71, 2.95, 0.06], ["Ga", 3.41, 0.01, 0.06], ["Ga", -3.41, 0.01, 0.06], ["Ga", -1.7, -2.96, 0.06]]}, "notes": {"on all the methods": ["These values are for this defect alone, spread at random, with no clusters or precipitates. The higher concentrations may be far more than the crystal can dissolve.", "A charged defect comes with free carriers or with other defects that balance its charge, and their own scattering is left out, as is any heat that carriers conduct. For a shallow dopant, the free carriers can scatter more than the dopant does.", "The charge's pull on the ions is included only within the supercell. In 16 tests in r²SCAN, carrying it on to 11 Å by Coulomb's law typically raised the added resistivity by about 10% (from −4 to +21%), so it's probably a little low here, unless other charges screen that pull. The rates at the lowest frequencies typically rose by half, and at most nearly threefold, while some others fell. In 56 more tests it moved the lowest resonance by over 10% in about a tenth, and at most by a factor of two.", "In r²SCAN the defect has less symmetry in the small supercell than in the large one. So where HSE06 and PBEsol split neighbours or stiffnesses that are alike in r²SCAN, that's probably their small supercell's doing.", "Spin–orbit coupling is left out.", "In r²SCAN, the added resistivity at 1e20 per cm³ changes by 0.17% without the finest mesh of wavevectors, by relaxation times.", "The real material's atoms are disordered, which scatters phonons strongly. This ordered model conducts much better, so a defect lowers its conductivity by a larger share.", "The pure crystal's own force constants and scattering rates were calculated once beforehand, in 1,491 core-hours, which the runs below leave out.", "VASP prints its BRMIX warning once in a charged cell's first, rough run, since that starts from neutral atoms' density. That one is harmless."]}, "run_times": ["r²SCAN relaxation in VASP (63 atoms): 1,432 s on 16 vCPUs (AMD EPYC).", "r²SCAN force constants in VASP, 2 runs (63 atoms): 2,303 to 2,966 s each on 16 vCPUs (AMD EPYC).", "the change in the force constants, and the supercell's stability, 4 runs: 1 to 2 s each on 4 vCPUs (AMD EPYC, Intel Xeon).", "r²SCAN relaxation in VASP, 2 runs (175 atoms): 1,223 to 2,435 s each on 32 vCPUs (AMD EPYC).", "r²SCAN force constants in VASP, 6 runs (175 atoms): 2,428 to 4,457 s each on 32 vCPUs (AMD EPYC, Intel Xeon).", "the T-matrix, and the Boltzmann equation in phono3py, 3 runs: 224 to 244 s each on 16 vCPUs (AMD EPYC).", "the scattering's phase shifts, for any resonances, 3 runs: 63 to 86 s each on 16 vCPUs (AMD EPYC).", "HSE06 relaxation in VASP (63 atoms): 1,941 s on 16 vCPUs (Intel Xeon).", "HSE06 force constants in VASP, 7 runs (63 atoms): 1,663 to 2,816 s each on 16 vCPUs (AMD EPYC, Intel Xeon).", "PBEsol relaxation in VASP (63 atoms): 294 s on 16 vCPUs (AMD EPYC).", "PBEsol force constants in VASP (63 atoms): 1,597 s on 16 vCPUs (Intel Xeon)."]}